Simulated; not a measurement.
{"formula": "NaAlSi2O6", "space_group": "C2/c", "property": "surface energy and band edges", "of": {"face": "(1 1 -1)", "termination": "NaO, with SiO at 0.45 Å beneath it as cut"}, "method": {"name": "r²SCAN on a slab, with HSE06 for the band edges that are marked so", "program": "dft", "known_error": "In our tests on ten faces, ionisation energies were on average 0.4 eV off in HSE06 and 0.8 in r²SCAN, and up to 1.1 and 1.7 too low (MgO), and seven faces' affinities 0.3 and 0.4 eV off on average, and up to 0.9 and 1.2; the surface energy is untested."}, "notes": ["The band edges are the crystal's own, and leave out the face's states in the gap.", "The cut breaks 13.0 Na–O (2.36 to 2.74 Å), 4.3 Al–O (1.99 Å) and 4.3 Si–O (1.64 Å) bonds per nm², for the two new faces together.", "The slab is bare and stoichiometric. A learned potential (PET-OMat) chose its cut and starting positions, from which r²SCAN relaxed it, with its middle held. A reconstruction may have been missed.", "The remaining notes are on the crystal's structure and ground state.", "The gap in r²SCAN is typically 20 to 30% too narrow, by our tests."], "caution": "Some of these results are doubtful; see the notes after them.", "structure": {"cell": {"a": 9.431, "b": 8.562, "c": 5.228, "beta": 107.63}, "sites": [["Na", "4e", 0, 0.1995, 0.25], ["Al", "4e", 0, 0.5936, 0.25], ["Si", "8f", 0.2093, 0.0936, 0.7716], ["O", "8f", 0.1092, 0.4237, 0.1284], ["O", "8f", 0.1385, 0.2635, 0.7055], ["O", "8f", 0.1463, 0.0075, 0.9935]], "relaxed_in": "r²SCAN", "starting_structure": "a measured one from the Crystallography Open Database", "slab": {"atoms": 100, "thickness_A": 21.8, "surface_cell": {"a": 6.37, "b": 7.28, "gamma": 94.4}}}, "values": {"surface_energy_J_per_m2": 1.38, "ionisation_energy_eV": 7.59, "electron_affinity_eV": 1.25, "ionisation_energy_hse06_eV": 8.44, "electron_affinity_hse06_eV": 1.01, "gap_at_face_eV": 4.37, "filled_surface_states_above_valence_top_eV": 1.87, "empty_surface_states_below_conduction_bottom_eV": 0.11, "tensile_surface_stress_averaged_over_directions_N_per_m": 0.1, "outer_atoms_move_out_from_slab_middle_A": {"O": -0.08, "Na": 0.24}}, "ground_state": {"method": "r²SCAN", "program": "dft", "energy_above_hull_meV_per_atom": 0, "magnetic_order": "none"}, "notes_on_the_results": {"notes": ["Relaxing forms new Si–O bonds of 1.79 Å in place of severed ones.", "The lowest of the face's empty states lies only 1.35 eV under the vacuum level, and so may reach well outside the face.", "The face's states suggest that broken Si–O bonds are left dangling, and a face that rebonds can have a far lower energy and other band edges.", "The gap is wider than any in our tests, so the band edges may be off by more than in those.", "The remaining notes are on the crystal's structure and ground state.", "Learned potentials relaxed some other structures of this formula and put them higher, and DFT didn't calculate them, so one may still be lower."]}, "run_times": {"this_property": ["The learned potential PET-OMat, first guess at the structure, which DFT may not use (20 atoms): 8 s on 4 vCPUs (AMD EPYC).", "The learned potential PET-OMat, screening and relaxations of candidate slabs, 4 runs: from 3.4 min (at most 128 atoms, 1 face) to 12 min (at most 128 atoms, 15 faces) on 16 vCPUs, summing to 28 min.", "r²SCAN relaxation in a fixed cell, 6 runs (cell with vacuum): from 10 s (60 atoms, 12 k-points, 5 steps) to 73 s (100 atoms, 8 k-points, 5 steps) on 16 vCPUs, summing to 3.6 min.", "r²SCAN single point, 8 runs (cell with vacuum): from 11 s (60 atoms, 6 k-points) to 41 s (100 atoms, 12 k-points) on 16 vCPUs (Intel Xeon), summing to 3.1 min.", "r²SCAN single point, 4 runs: from 11 s (20 atoms, 4×4×4 k-mesh) to 57 s (40 atoms, 6 k-points, cell with vacuum) on 4 vCPUs (Intel Xeon), summing to 1.9 min.", "r²SCAN single point with band energies, 3 runs (cell with vacuum): from 69 s (60 atoms, 16 k-points, bands at 29 k-points) to 2.2 min (100 atoms, 12 k-points, bands at 20 k-points) on 16 vCPUs (Intel Xeon), summing to 5.0 min.", "r²SCAN single point with band energies, 2 runs (20 atoms, bands at 1 k-point): 8 s (30 k-points) and 17 s (36 k-points) on 4 vCPUs (Intel Xeon).", "HSE06 single point with band energies (20 atoms, 30 k-points, bands at 1 k-point): 11 s on 16 vCPUs (Intel Xeon).", "HSE06 single point, 3 runs (cell with vacuum): from 46 s (60 atoms, 4 k-points) to 83 s (60 atoms, 6 k-points) on 16 vCPUs (Intel Xeon), summing to 3.1 min.", "Together these used 12 vCPU-hours.", "These runs were for 3 cuts of its faces together."]}}